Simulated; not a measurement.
{"formula": "Ag2MgGeTe4", "space_group": "I-42m", "property": "surface energy and band edges", "of": {"face": "(1 1 0)", "terminations": ["Te, with 2 Ag at 0.13 Å beneath it as cut", "MgGeTe2, with Te at 2.10 Å beneath it as cut"]}, "method": {"name": "r²SCAN+rVV10 on a slab, with HSE06 for the band edges that are marked so", "program": "dft", "known_error": "In our tests on ten faces, ionisation energies were on average 0.4 eV off in HSE06 and 0.8 in r²SCAN, and up to 1.1 and 1.7 too low (MgO), and seven faces' affinities 0.3 and 0.4 eV off on average, and up to 0.9 and 1.2; the surface energy is untested."}, "notes": ["The band edges given are the crystal's own.", "The surface stress is rough: in our test on one face of a metal, it went from 0.8 to 1.9 N/m with the mesh and the thickness.", "The cut breaks 3.5 Ag–Te (2.75 Å), 1.8 Ge–Te (2.61 Å) and 1.8 Mg–Te (2.83 Å) bonds per nm², for the two new faces together.", "The slab's two sides differ, so its energy and stress are their means, and any pair of numbers is in the order of the terminations.", "The slab is bare and stoichiometric. A learned potential (PET-OMat) chose its cut and starting positions, from which r²SCAN+rVV10 relaxed it, with its middle held. A reconstruction may have been missed.", "The remaining notes are on the crystal's structure and ground state.", "The ground state's two gaps alone don't show whether spin–orbit coupling has inverted the bands.", "r²SCAN+rVV10 puts Cu's and Ag's filled d levels too high, so such a compound's gap is typically 0.6 to 1.1 eV too narrow, and can close.", "With spin–orbit coupling a gap in r²SCAN+rVV10 is usually too narrow, unless the bands are inverted, so it needn't be nearer the real one than the gap without."], "caution": "Some of these results are doubtful; see the notes after them.", "values": {"mean_surface_energy_J_per_m2": 0.48, "ionisation_energy_eV": [5.59, 5.19], "electron_affinity_eV": [5.24, 4.84], "ionisation_energy_hse06_eV": [5.9, 5.28], "electron_affinity_hse06_eV": [5.09, 4.47], "work_function_eV": [5.59, 5.19], "mean_tensile_surface_stress_averaged_over_directions_N_per_m": 0.8, "outer_atoms_move_out_from_slab_middle_A": [{"Te": 0.32}, {"Ge": 0.03, "Te": 0.24, "Mg": -0.7}]}, "structure": {"cell": {"a": 6.314, "c": 12.623}, "sites": [["Ag", "4d", 0, 0.5, 0.25], ["Mg", "2a", 0, 0, 0], ["Ge", "2b", 0, 0, 0.5], ["Te", "8i", 0.2353, 0.2353, 0.3769]], "relaxed_in": "r²SCAN+rVV10", "starting_structure": "a calculated one, made by putting other elements into a structure from the Materials Project or the Crystallography Open Database and relaxing it with the learned potential PET-OMat", "slab": {"atoms": 40, "thickness_A": 22.3, "surface_cell": {"a": 7.73, "b": 7.73, "gamma": 109.4}}}, "ground_state": {"method": "r²SCAN+rVV10", "program": "dft", "energy_above_hull_meV_per_atom": 37, "magnetic_order": "none"}, "notes_on_the_results": {"notes": ["The slab has no gap, because its faces have states of their own or charge passes between them. Moments or a larger reconstruction could open a gap and lower the energy.", "HSE06 was run on a mesh that is coarse for a slab with no gap, so its band edges are less sure.", "The values leave out spin–orbit coupling, which takes the crystal's gap from 0.35 to 0.16 eV, and can move both band edges. If it inverts the bands, the real face may have states that cross the gap.", "Another cut of this face, which the learned potential puts about as low or lower, wasn't calculated to the end or failed a check."]}, "run_times": {"this_property": ["The learned potential PET-OMat, first guess at the structure, which DFT may not use (8 atoms): 7 s on 4 vCPUs (Intel Xeon).", "The learned potential PET-OMat, screening and relaxations of candidate slabs, 3 runs (at most 128 atoms): from 57 s (1 face) to 3.2 min (13 faces) on 16 vCPUs, summing to 5.2 min.", "r²SCAN+rVV10 relaxation in a fixed cell (16 atoms, 16 k-points, cell with vacuum, 5 steps): 41 s on 4 vCPUs (AMD EPYC 9R45).", "r²SCAN+rVV10 single point, 5 runs: from 16 s (8 atoms, 128 k-points) to 42 s (16 atoms, 25 k-points, cell with vacuum) on 4 vCPUs (AMD EPYC), summing to 2.5 min.", "r²SCAN+rVV10 single point, 13 runs: from 17 s (24 atoms, 9 k-points, cell with vacuum) to 5.8 min (80 atoms, 28 k-points, cell with vacuum) on 16 vCPUs (AMD EPYC), summing to 16 min.", "r²SCAN+rVV10 relaxation in a fixed cell, 6 runs (cell with vacuum): from 34 s (24 atoms, 9 k-points, 7 steps) to 1.9 min (40 atoms, 25 k-points, 7 steps) on 16 vCPUs (AMD EPYC), summing to 5.7 min.", "r²SCAN+rVV10 single point with band energies (24 atoms, 25 k-points, bands at 16 k-points, cell with vacuum): 34 s on 16 vCPUs (AMD EPYC).", "r²SCAN+rVV10 single point with band energies (8 atoms, 75 k-points, bands at 1 k-point): 9 s on 4 vCPUs (AMD EPYC).", "HSE06 single point with band energies (8 atoms, 75 k-points, bands at 2 k-points): 26 s on 16 vCPUs (AMD EPYC).", "HSE06 single point (8 atoms, 75 k-points): 59 s on 16 vCPUs (Intel Xeon).", "HSE06 single point, 2 runs (9 k-points, cell with vacuum): 41 s (16 atoms) and 2.1 min (24 atoms) on 16 vCPUs (AMD EPYC).", "Together these used 8.8 vCPU-hours.", "These runs were for 5 cuts of its faces together."]}}